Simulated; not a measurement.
{"formula": "MgRuO4", "space_group": "P2/c", "property": "orbital make-up of the electronic states", "method": {"name": "r²SCAN, with Löwdin's projections of the states", "program": "our DFT code", "known_error": "In our tests on 61 crystals, our DFT code and VASP agreed within 0.05 eV on a centre and 1 point on a share nine times in ten, but another choice of orbitals often changes a share by 10 to 60% of itself, and typically moves a centre by 0.1 eV, or by 0.3 for an early metal's d and 0.7 for a metal's p."}, "notes": ["Our DFT code projects the states on free atoms' orbitals, made orthogonal by Löwdin's method, and our own script averages over energy, so counts and shares are approximate.", "A shell's centre is the mean energy of the middle 80% of its filled states, over all its element's atoms, and its marks are the means around their 10% and 90% points. Its count includes its share of the bonds, so a formally empty shell has one too.", "What a shell has below the lowest energy that is counted, as in the 2s bands of N, O and F, is left out, so its count can be short.", "Energies are from the valence-band top, and states are counted down to −12 eV. A shell may have gaps between its marks, so its centre is a mean and needn't be a level. Weight in a distant band can pull a mark far out, and the centre too.", "The shares of the highest filled and the lowest empty state are means over any states that are degenerate with them. Those within 0.3 eV can differ, since a flatter band nearby can outweigh that state.", "The rest of the states lies in shells that aren't named, such as most elements' outer s, or in no orbital, as between the atoms. Most metals' empty p shells aren't projected on, so their neighbours' counts and shares take in part of that weight.", "The remaining notes are on the crystal's structure and ground state.", "r²SCAN can choose the wrong magnetic order, or give one to a crystal that really has none."], "caution": "The crystal's structure or ground state is in some doubt; see the notes after the results.", "values": {"filled_shells": {"Ru 4d": {"electrons_per_atom": 5.4, "centre_eV": -4.96, "lower_mark_eV": -7.0, "upper_mark_eV": -0.6}, "O 2p": {"electrons_per_atom": 4.9, "centre_eV": -3.5, "lower_mark_eV": -6.5, "upper_mark_eV": -1.3}}, "shares_within_0.3_eV_of_the_valence_band_top_percent": {"O 2p": 58, "Ru 4d": 39, "the rest": 3}, "shares_within_0.3_eV_of_the_conduction_band_bottom_percent": {"O 2p": 52, "Ru 4d": 45, "the rest": 3}, "shares_of_the_highest_filled_state_percent": {"O 2p": 59, "Ru 4d": 38, "the rest": 3}, "shares_of_the_lowest_empty_state_percent": {"Ru 4d": 52, "O 2p": 43, "the rest": 5}}, "structure": {"cell": {"a": 4.637, "b": 5.502, "c": 5.048, "beta": 92.88}, "sites": [["Mg", "2e", 0, 0.1655, 0.25], ["Ru", "2f", 0.5, 0.6623, 0.25], ["O", "4g", 0.236, 0.1328, 0.6066], ["O", "4g", 0.2881, 0.3834, 0.0701]], "relaxed_in": "r²SCAN", "starting_structure": "a calculated one from the Open Quantum Materials Database"}, "ground_state": {"method": "r²SCAN", "program": "our DFT code", "energy_above_hull_meV_per_atom": 43, "magnetic_order": "antiferromagnetic"}, "notes_on_the_results": {"notes": ["The remaining notes are on the crystal's structure and ground state.", "In its magnetic order, a distortion shifts atoms by up to 0.07 Å, which is averaged out in the structure that is given.", "Without a U, the gap in r²SCAN of a compound with moments on an open d shell can be several times too narrow.", "The ground state leaves out spin–orbit coupling, which is strong on Ru, and can change or remove the moments, and with them the order and any gap."]}, "run_times": {"this_property": ["Our DFT code, r²SCAN single point with density of states (48 atoms, 96 k-points, 360-point k-mesh for the density of states, spin-polarised): 7.8 min on 16 vCPUs (AMD EPYC)."]}}